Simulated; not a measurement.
{"formula": "Li2GaAlS4", "space_group": "I-4", "property": "orbital make-up of the electronic states", "method": {"name": "r²SCAN, with Löwdin's projections of the states", "program": "our DFT code", "known_error": "In our tests on 61 crystals, our DFT code and VASP agreed within 0.05 eV on a centre and 1 point on a share nine times in ten, but another choice of orbitals often changes a share by 10 to 60% of itself, and typically moves a centre by 0.1 eV, or by 0.3 for an early metal's d and 0.7 for a metal's p."}, "notes": ["Our DFT code projects the states on free atoms' orbitals, made orthogonal by Löwdin's method, and our own script averages over energy, so counts and shares are approximate.", "A shell's centre is the mean energy of the middle 80% of its filled states, over all its element's atoms, and its marks are the means around their 10% and 90% points. Its count includes its share of the bonds, so a formally empty shell has one too.", "Energies are from the valence-band top, and states are counted down to −17 eV. A shell may have gaps between its marks, so its centre is a mean and needn't be a level. Weight in a distant band can pull a mark far out, and the centre too.", "The shares of the highest filled and the lowest empty state are means over any states that are degenerate with them. Those within 0.3 eV can differ, since a flatter band nearby can outweigh that state.", "The rest of the states lies in shells that aren't named, such as most elements' outer s, or in no orbital, as between the atoms. At the lowest empty state it is so large that the named shells are a poor description. Most metals' empty p shells aren't projected on, so their neighbours' counts and shares take in part of that weight.", "The remaining notes are on the crystal's structure and ground state.", "The gap in r²SCAN is typically 20 to 30% too narrow, by our tests."], "values": {"filled_shells": {"Ga 4s": {"electrons_per_atom": 0.9, "centre_eV": -6.96, "lower_mark_eV": -12.5, "upper_mark_eV": -4.2}, "Ga 4p": {"electrons_per_atom": 1.7, "centre_eV": null, "lower_mark_eV": null, "upper_mark_eV": -1.4}, "Al 3p": {"electrons_per_atom": 1.6, "centre_eV": null, "lower_mark_eV": null, "upper_mark_eV": -1.5}, "S 3p": {"electrons_per_atom": 4.9, "centre_eV": -1.66, "lower_mark_eV": -4.1, "upper_mark_eV": -0.4}}, "shares_within_0.3_eV_of_the_valence_band_top_percent": {"S 3p": 97, "Ga 4p": 1, "the rest": 2}, "shares_within_0.3_eV_of_the_conduction_band_bottom_percent": {"Ga 4s": 28, "S 3p": 24, "Al 3p": 14, "Ga 4p": 7, "the rest": 27}, "shares_of_the_highest_filled_state_percent": {"S 3p": 97, "the rest": 2}, "shares_of_the_lowest_empty_state_percent": {"Al 3p": 26, "Ga 4p": 26, "S 3p": 9, "the rest": 40}}, "structure": {"cell": {"a": 5.576, "c": 10.235}, "sites": [["Li", "2a", 0, 0, 0], ["Li", "2c", 0, 0.5, 0.25], ["Ga", "2b", 0, 0, 0.5], ["Al", "2d", 0, 0.5, 0.75], ["S", "8g", 0.2254, 0.2514, 0.6263]], "relaxed_in": "r²SCAN", "starting_structure": "a calculated one from the Open Quantum Materials Database"}, "ground_state": {"method": "r²SCAN", "program": "our DFT code", "energy_above_hull_meV_per_atom": 2, "magnetic_order": "none"}, "notes_on_the_results": {"notes": ["Part of Ga 4p lies far down, among the s bands, which pull its lower mark down to −11.7 eV, and can pull its centre too, which comes out at −5.32 eV, so neither is given as a value.", "Part of Al 3p lies far down, among the s bands, which pull its lower mark down to −11.9 eV, and can pull its centre too, which comes out at −5.62 eV, so neither is given as a value."]}, "run_times": {"this_property": ["Our DFT code, r²SCAN single point with density of states (8 atoms, 5×5×5 k-mesh, 12×12×12 k-mesh for the density of states): 18 s on 16 vCPUs (Intel Xeon)."]}}